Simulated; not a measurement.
{"formula": "CsAg(SeO4)2", "space_group": "C2/m", "property": "effective masses", "method": {"name": "r²SCAN without spin–orbit coupling or phonons, as the bare bands' conductivity masses, averaged over each edge's carriers at 300 K", "program": "The DFT code and BoltzTraP2 26.3.1"}, "notes": ["A carrier's mass is the harmonic mean over directions.", "The distance to the next band is the least at one k-point, among the states within 0.1 eV of the edge.", "Values are capped at 50 mₑ. A heavier mass is only rough, and the interpolation's noise can make it far too light.", "Coordinates of k are in the reciprocal axes of the conventional cell.", "The remaining notes are on the crystal's structure and ground state.", "In our tests on oxides and fluorides of Cu or Ag that is beyond divalent, the gap in r²SCAN was typically 45 to 65% narrower than HSE06's, which may itself be too wide."], "caution": "Some of these results are doubtful; see the notes after them.", "values": {"electron_mass_mₑ": 2.6, "electron_masses_by_direction_mₑ": {"along b": 0.89, "at 7° from c": 47, "at 7° from the normal to the bc plane": "over 50"}, "electron_density_of_states_mass_mₑ": 9.6, "effective_density_of_conduction_states_at_300_K_per_cm3": 7.5e+20, "conduction_bottom_at": "zone-boundary point k = (0.5, 0.5, −0.5)", "distance_to_the_next_conduction_band_eV": 4.19, "hole_mass_mₑ": 3.2, "hole_masses_by_direction_mₑ": {"along b": 1.3, "at 19° from the normal to the bc plane": 5.9, "at 19° from c": "over 50"}, "hole_density_of_states_mass_mₑ": 5.8, "effective_density_of_valence_states_at_300_K_per_cm3": 3.5e+20, "valence_top_at": "zone-boundary point k = (1, 0, −0.5)", "distance_to_the_next_valence_band_eV": 0.09}, "structure": {"cell": {"a": 10.613, "b": 5.347, "c": 7.909, "beta": 115.18}, "sites": [["Cs", "2a", 0, 0, 0], ["Ag", "2d", 0, 0.5, 0.5], ["Se", "4i", 0.1965, 0, 0.645], ["O", "4i", 0.1792, 0, 0.4327], ["O", "4i", 0.3524, 0, 0.8101], ["O", "8j", 0.114, 0.2468, 0.6916]], "relaxed_in": "r²SCAN", "starting_structure": "a calculated one, made by putting other elements into a structure from the Materials Project or the Crystallography Open Database and relaxing it with the learned potential PET-OMat"}, "ground_state": {"method": "r²SCAN", "program": "dft", "energy_above_hull_meV_per_atom": 31, "magnetic_order": "none"}, "notes_on_the_results": {"notes": ["Electrons, whose edge lies at the zone-boundary point k = (0.5, 0.5, −0.5): 0.89 mₑ along b, 46.7 at 7° from c and 140 at 7° from the normal to the bc plane, with a harmonic mean of 2.61. Their density-of-states mass, with all bands and valleys, is 9.60 mₑ. At the edge's own wavevector, the next band lies 4.66 eV higher. Among the states within 0.1 eV of the edge, that vertical distance falls to about 4.19 eV.", "Holes, whose edge lies at the zone-boundary point k = (1, 0, −0.5): 1.34 mₑ along b, 5.86 at 19° from the normal to the bc plane and 68 at 19° from c, with a harmonic mean of 3.22. Their density-of-states mass, with all bands and valleys, is 5.77 mₑ. At the edge's own wavevector, the next band lies 0.18 eV lower. Among the states within 0.1 eV of the edge, that vertical distance falls to about 0.09 eV.", "HSE06 puts the conduction bottom near k = (0, 0.49, 0.5), so the electrons' masses may differ from these.", "The gap of these bands, 1.03 eV, is well under HSE06's with spin–orbit coupling, 2.06, so their edges may be other states than the real ones, or have other shapes."], "on_the_method": {"known_error": "We have no test on bands as narrow as its holes', whose masses depend strongly on the functional, and whose real carriers often hop as small polarons."}}, "run_times": {"this_property": ["r²SCAN single point with band energies, 2 runs (12 atoms, 60 k-points): 10 s (bands at 1 k-point) and 19 s (bands at 72 k-points) on 4 vCPUs (Intel Xeon).", "r²SCAN single point with band energies, 4 runs (12 atoms, 60 k-points): from 18 s to 26 s (both of those: bands at 320 k-points) on 16 vCPUs (Intel Xeon), summing to 85 s.", "BoltzTraP2, band interpolation and Boltzmann transport (12 atoms, 6 bands, 588 irreducible k-points): 9 s on 4 vCPUs (AMD EPYC).", "Together these used 25 vCPU-minutes."]}}